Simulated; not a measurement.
{"formula": "CdZnSe2", "space_group": "P-4m2", "property": "quasiparticle band gap", "method": {"name": "G₀W₀ from r²SCAN, without phonons or spin–orbit coupling, but for the values that name the coupling", "program": "dft", "known_error": "In our tests on 44 semiconductors without heavy atoms, none an oxide, G₀W₀ from r²SCAN missed the measured band gap by 0.15 eV on average, and was more often too wide."}, "notes": ["For the gap with spin–orbit coupling, each band edge is moved as the coupling moves it in r²SCAN.", "The DFT code gives the quasiparticle levels, and our own scripts extrapolate them in plane waves and k-points and interpolate them onto a denser mesh of k-points."], "structure": {"cell": {"a": 4.125, "c": 5.939}, "sites": [["Cd", "1a", 0, 0, 0], ["Zn", "1c", 0.5, 0.5, 0.5], ["Se", "2g", 0, 0.5, 0.2739]], "relaxed_in": "r²SCAN+rVV10", "starting_structure": "a calculated one from the Materials Project"}, "values": {"band_gap_eV": 2.12, "gap_type": "direct", "valence_top_at": "Γ", "conduction_bottom_at": "Γ", "least_direct_gap_eV": 2.12, "numerical_error_eV": 0.07, "quasiparticle_weight_at_valence_top": 0.77, "quasiparticle_weight_at_conduction_bottom": 0.8, "gap_between_the_same_states_in_r²SCAN_eV": 1.34, "gap_between_the_same_states_with_bare_exchange_eV": 7.4, "band_gap_with_spin_orbit_eV": 2.0, "least_direct_gap_with_spin_orbit_eV": 2.0}, "measured": ["Measured on ZnCdSe2 (alloy, F-43m): band gap 2.1 eV (experimental value quoted from Adachi's 2009 compilation)."], "ground_state": {"method": "r²SCAN+rVV10", "program": "dft", "energy_above_hull_meV_per_atom": 14, "band_gap_eV": 1.3, "magnetic_order": "none"}, "notes_on_the_results": {"notes": ["G₀W₀ starts from r²SCAN without rVV10, whose gap on this structure is 1.34 eV.", "On 108 k-points, with the screening and the empty bands cut off at 100 eV, G₀W₀'s gap is an unconverged 1.98 eV. Extrapolating the mesh, from 75 and 108 points, changes that by +0.05 eV. Extrapolating the basis, by runs with harder PAW files and cutoffs of up to 400 eV on a coarser mesh, and by a remainder that is fitted to higher cutoffs in small cells, changes it by +0.09 eV. The numerical error is about ±0.07 eV, mostly from the basis.", "The remaining notes are on the crystal's structure and ground state.", "Another structure of this formula, one built by analogy in space group I-42d, lies 10 meV per atom below the crystal."]}, "run_times": {"this_property": ["G₀W₀@r²SCAN quasiparticle energies with their ground state, 6 runs (4 atoms): from 5 s (4 k-points, 261 bands, 100 eV screening cutoff) to 37 s (4 k-points, 1,872 bands, 400 eV screening cutoff) on 4 vCPUs (AMD EPYC), summing to 1.8 min.", "r²SCAN+rVV10 single point with band energies (4 atoms, 96 k-points, bands at 27 k-points): 6 s on 4 vCPUs (Intel Xeon 6975P-C).", "r²SCAN single point, 2 runs (4 atoms): 8 s (96 k-points) and 8 s (392 k-points) on 4 vCPUs (AMD EPYC).", "r²SCAN single point with band energies, 2 runs (4 atoms, 96 k-points): 6 s (bands at 3 k-points) and 9 s (bands at 78 k-points) on 4 vCPUs (AMD EPYC).", "r²SCAN+SOC single point with band energies (4 atoms, 96 k-points, with a search for the band edges over many further k-points): 6 s on 16 vCPUs (AMD EPYC).", "Together these used 11 vCPU-minutes."]}}